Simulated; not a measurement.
{"formula": "Ag3In(AsO4)2", "space_group": "C2/m", "property": "electronic permittivity and Born charges", "method": {"name": "HSE06 perturbation theory, with the ions held, on the structure from r²SCAN", "program": "dft", "known_error": "In our tests of HSE06 on 19 crystals without moments, the electronic permittivity was typically 2% from the measured one, and at worst 35% too low."}, "notes": ["The indices and the reflectance, at normal incidence, hold well below the gap and above the vibrations, and the polarisability is by Clausius and Mossotti's relation. A single permittivity is a mean over directions, and the single index and the reflectance follow from the mean electronic permittivity. The principal indices are listed lowest first, and the birefringence is their spread.", "Tensors have x along a and y in the plane of a and b, and a Born tensor is that of the atom at its site's listed position, with a row for each direction of the field. An element's sites are numbered in the structure's order.", "The remaining notes are on the crystal's structure and ground state.", "r²SCAN puts Cu's and Ag's filled d levels too high, so such a compound's gap is typically 0.8 to 1.5 eV too narrow, and can close."], "caution": "Some of these results are doubtful; see the notes after them.", "values": {"electronic_permittivity": 3.75, "refractive_index": 1.94, "principal_refractive_indices": [1.912, 1.942, 1.956], "birefringence": 0.044, "reflectance_below_the_gap": 0.102, "electronic_polarisability_Å3_per_formula_unit": 21.5, "electronic_permittivity_tensor": [[3.81, 0, -0.03], [0, 3.65, 0], [-0.03, 0, 3.79]], "born_charges_e": [{"site": "Ag1", "mean": 1.38, "tensor": [[1.58, 0, 0.03], [0, 1.09, 0], [0.14, 0, 1.45]]}, {"site": "Ag2", "mean": 1.39, "tensor": [[1.34, 0, -0.26], [0, 1.18, 0], [-0.21, 0, 1.64]]}, {"site": "In", "mean": 3.7, "tensor": [[3.82, 0, 0.59], [0, 3.92, 0], [-0.31, 0, 3.36]]}, {"site": "As", "mean": 3.6, "tensor": [[3.64, 0, -0.05], [0, 3.76, 0], [0.25, 0, 3.41]]}, {"site": "O1", "mean": -1.85, "tensor": [[-2.25, 0, 0.48], [0, -1.2, 0], [0.66, 0, -2.12]]}, {"site": "O2", "mean": -1.75, "tensor": [[-1.64, 0, -0.39], [0, -1.36, 0], [-0.4, 0, -2.24]]}, {"site": "O3", "mean": -1.97, "tensor": [[-1.9, -0.47, -0.04], [-0.49, -2.45, -0.2], [-0.1, -0.3, -1.55]]}]}, "structure": {"cell": {"a": 9.048, "b": 5.743, "c": 7.259, "beta": 92.7}, "sites": [["Ag", "2a", 0, 0, 0], ["Ag", "4i", 0.3215, 0, 0.8123], ["In", "2c", 0, 0, 0.5], ["As", "4i", 0.3443, 0, 0.2963], ["O", "4i", 0.2388, 0, 0.4816], ["O", "4i", 0.2386, 0, 0.1002], ["O", "8j", 0.0391, 0.2657, 0.7072]], "relaxed_in": "r²SCAN", "starting_structure": "a calculated one, made by putting other elements into a structure from the Materials Project or the Crystallography Open Database and relaxing it with the learned potential PET-OMat"}, "ground_state": {"method": "r²SCAN", "program": "dft", "energy_above_hull_meV_per_atom": 10, "magnetic_order": "none"}, "notes_on_the_results": {"notes": ["Where the gap without exact exchange is narrow or closed, as it is here, HSE06's electronic permittivity can be far off.", "The structure's stability wasn't tested in HSE06. In r²SCAN a vibration at Γ is imaginary, at 32i cm⁻¹."]}, "run_times": {"this_property": ["HSE06 single point (14 atoms, 48 k-points): 29 s on 16 vCPUs (Intel Xeon).", "HSE06 DFPT permittivity and Born charges with their ground state (14 atoms, 48 k-points, further k-points of its own for the field's response): 3.5 min on 16 vCPUs (Intel Xeon).", "Together these used 63 vCPU-minutes."]}}